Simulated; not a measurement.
{"formula": "Li2In2SiS6", "space_group": "Cc", "property": "band gap under pressure", "method": {"name": "r²SCAN, from cells of slightly less and more volume with the shape and atoms relaxed, at 0 K", "program": "dft", "known_error": "In our tests of r²SCAN on nine mostly stiff crystals without moments, the gap's dE/d ln V was on average 1.0 eV from the measured one and its dE/dP 7 meV per GPa, though a soft crystal's error per GPa can be many times that."}, "notes": ["The remaining notes are on the crystal's structure and ground state.", "The gap in r²SCAN is typically 20 to 30% too narrow, by our tests."], "caution": "Some of these results are doubtful; see the notes after them.", "values": {"gap_slope_with_pressure_meV_per_GPa": -1.7, "gap_slope_with_log_volume_eV": 0.05, "least_direct_gap_slope_with_log_volume_eV": 0.05, "hydrostatic_bulk_modulus_GPa": 29.7}, "structure": {"cell": {"a": 12.17, "b": 7.077, "c": 12.15, "beta": 110.04}, "sites": [["Li", "4a", 0, 0.101, 0], ["Li", "4a", 0.2082, 0.2937, 0.6599], ["In", "4a", 0.0218, 0.4022, 0.3093], ["In", "4a", 0.344, 0.0694, 0.0046], ["Si", "4a", 0.2741, 0.2322, 0.2483], ["S", "4a", 0.0159, 0.2545, 0.4916], ["S", "4a", 0.2007, 0.2563, 0.0638], ["S", "4a", 0.2065, 0.0142, 0.7998], ["S", "4a", 0.2259, 0.4768, 0.3226], ["S", "4a", 0.3953, 0.2293, 0.6189], ["S", "4a", 0.4587, 0.2428, 0.3046]], "relaxed_in": "r²SCAN", "starting_structure": "a measured one from the Crystallography Open Database"}, "ground_state": {"method": "r²SCAN", "program": "dft", "energy_above_hull_meV_per_atom": 0, "band_gap_eV": 2.65, "magnetic_order": "none"}, "notes_on_the_results": {"notes": ["With 2% less and more volume (steps of 0.02 in ln V), and the shape and atoms relaxed, the pressure changes by +0.62 and −0.57 GPa, which is a bulk modulus of 29.7 GPa. Each 1% of volume changes a by 0.24%, b by 0.47% and c by 0.24%, and the angles too.", "The r²SCAN gap changes by −2 meV when squeezed and by 0 meV when stretched, so dE/d ln V is 0.05 eV and dE/dP is −1.7 meV per GPa. The two sides differ, so that slope is rough.", "The gap stays direct, so the least direct gap has nearly the same slope.", "A slope of under 1 eV in the volume is within the method's error, so even its sign is unsure."]}, "run_times": {"this_property": ["r²SCAN relaxation in a fixed cell, 7 runs (22 atoms, 81 k-points): from 18 s (1 step) to 61 s (6 steps) on 16 vCPUs (AMD EPYC), summing to 4.8 min.", "r²SCAN single point with band energies, 3 runs (22 atoms, 24 k-points): from 11 s (bands at 14 k-points) to 19 s (bands at 34 k-points) on 16 vCPUs (AMD EPYC), summing to 47 s.", "Together these used 89 vCPU-minutes."]}}